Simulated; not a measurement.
{"formula": "HfRu3Al2", "space_group": "P4/mmm", "property": "orbital make-up of the electronic states", "method": {"name": "r²SCAN, with Löwdin's projections of the states", "program": "our DFT code", "known_error": "In our tests on 61 crystals, our DFT code and VASP agreed within 0.05 eV on a centre and 1 point on a share nine times in ten, but another choice of orbitals often changes a share by 10 to 60% of itself, and typically moves a centre by 0.1 eV, or by 0.3 for an early metal's d and 0.7 for a metal's p."}, "notes": ["Our DFT code projects the states on free atoms' orbitals, made orthogonal by Löwdin's method, and our own script averages over energy, so counts and shares are approximate.", "A shell's centre is the mean energy of the middle 80% of its filled states, over all its element's atoms, and its marks are the means around their 10% and 90% points. Its count includes its share of the bonds, so a formally empty shell has one too.", "Energies are from the Fermi level, and states are counted down to −12 eV, or −17 for Hf 5d and Al 3p. A shell may have gaps between its marks, so its centre is a mean and needn't be a level. Weight in a distant band can pull a mark far out, and the centre too.", "Densities of states are of both spins, and are converged to about 5%, except beside narrow peaks and in dips. Those at the Fermi level are averaged over about 0.1 eV, so beside a steep edge they take in its tail.", "The rest of the states lies in shells that aren't named, such as most elements' outer s, or in no orbital, as between the atoms. Most metals' empty p shells aren't projected on, so their neighbours' counts and shares take in part of that weight.", "These states are calculated without spin–orbit coupling, which would split Hf 5d."], "values": {"filled_shells": {"Hf 5d": {"electrons_per_atom": 2.8, "centre_eV": -2.67, "lower_mark_eV": -4.5, "upper_mark_eV": -0.9}, "Ru 4d": {"electrons_per_atom": 7.5, "centre_eV": -2.1, "lower_mark_eV": -4.4, "upper_mark_eV": -0.5}, "Al 3p": {"electrons_per_atom": 2.0, "centre_eV": -3.48, "lower_mark_eV": -6.6, "upper_mark_eV": -0.8}}, "states_at_the_fermi_level_per_eV_per_atom": 0.64, "mean_states_per_eV_per_atom_in_ranges_from_the_fermi_level": {"−1.5 to 0 eV": 1.18, "−0.3 to 0 eV": 0.84, "0 to 0.3 eV": 0.43, "0 to 1.5 eV": 0.22}, "shares_at_the_fermi_level_percent": {"Ru 4d": 75, "Al 3p": 10, "Hf 5d": 6, "the rest": 9}, "states_at_the_fermi_level_per_eV_per_atom_of_its_element": {"Hf 5d": 0.22, "Ru 4d": 0.96, "Al 3p": 0.2}}, "structure": {"cell": {"a": 3.1, "c": 9.066}, "sites": [["Hf", "1a", 0, 0, 0], ["Ru", "1d", 0.5, 0.5, 0.5], ["Ru", "2h", 0.5, 0.5, 0.1797], ["Al", "2g", 0, 0, 0.3419]], "relaxed_in": "r²SCAN", "starting_structure": "a calculated one from the Alexandria database"}, "ground_state": {"method": "r²SCAN", "program": "our DFT code", "energy_above_hull_meV_per_atom": 28, "magnetic_order": "none"}, "notes_on_the_results": {"notes": ["Within 1.5 eV of the Fermi level the density of states, per eV and atom and averaged over about 0.1 eV, is highest (1.47) at −1.15 eV. Within 1.5 eV of the Fermi level it is lowest (0.087) at +1.25 eV."]}, "run_times": {"this_property": ["Our DFT code, r²SCAN single point with density of states (6 atoms, 484 k-points, 3,528-point k-mesh for the density of states): 29 s on 4 vCPUs (AMD EPYC)."]}}